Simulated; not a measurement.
{"formula": "Y8P3NS4", "space_group": "R-3m", "property": "Bader charges", "method": {"name": "r²SCAN, with Bader's analysis of the density", "program": "our DFT code", "known_error": "In our tests on over 100 crystals, our DFT code's and VASP's mean charges of an element differed by 0.01 e in the median, and by about 0.3 e at most, in perchlorates, where our DFT code's match a calculation with all the electrons."}, "notes": ["Sites are numbered by element in the order of the structure's list, and are given only where an element's atoms differ by 0.05 e or more.", "A Bader charge is not an oxidation state: in a salt it's usually smaller, and in an alloy it also counts how the atoms share the space.", "Our own script averages the atoms' charges, and gives any maximum of the density on a bond between two like atoms of a non-metal or metalloid to those atoms.", "Electrons between the atoms, as in an electride, count as an atom's unless the density has a maximum there."], "structure": {"cell": {"a": 7.786, "c": 19.241}, "sites": [["Y", "6c", 0, 0, 0.2475], ["Y", "18h", 0.1569, 0.8431, 0.576], ["P", "9d", 0.5, 0, 0.5], ["N", "3b", 0, 0, 0.5], ["S", "3a", 0, 0, 0], ["S", "9e", 0.5, 0, 0]], "relaxed_in": "r²SCAN", "starting_structure": "a calculated one from the Alexandria database"}, "values": {"mean_charges_e": {"Y": 1.81, "P": -2.03, "N": -2.05, "S": -1.58}, "charges_of_unlike_sites_e": {"S1": -1.51, "S2": -1.6}, "mean_basin_volumes_Å3": {"Y": 15.0, "P": 28.9, "N": 19.6, "S": 27.7}}, "ground_state": {"method": "r²SCAN", "program": "our DFT code", "energy_above_hull_meV_per_atom": 54, "magnetic_order": "none"}, "run_times": {"this_property": ["Our DFT code, r²SCAN single point with Bader charges (16 atoms, 9×9×9 k-mesh): 17 s on 16 vCPUs (AMD EPYC)."]}}